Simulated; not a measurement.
{"formula": "LiCaBiCl6", "space_group": "P-31c", "property": "electric field gradients and quadrupole couplings", "method": {"name": "r²SCAN+rVV10", "program": "dft", "known_error": "In our tests on 74 crystals, 83 quadrupole couplings of various elements lay typically 10% from the measured ones, and within 25% four times in five, though small ones can be far off."}, "notes": ["The gradients are for atoms at rest. Vzz is the tensor's principal value of largest size. A coupling is the size of eQVzz/h, for the isotope's tabulated quadrupole moment Q (Stone, IAEA, INDC(NDS)-0833, 2021, and for Bi arXiv:2503.19488). The gradients are calculated with harder PAW data than usual, which can change the gradients at elements other than Bi by about a tenth.", "Spin–orbit coupling is left out, which can move the gradients at and beside Bi. In our tests it moved some heavy elements' by next to nothing, and Bi's in Bi₂Se₃ by over half.", "The remaining notes are on the crystal's structure and ground state.", "Without spin–orbit coupling, the gap in r²SCAN+rVV10 of a compound of Pb, Bi or Po can be far wider than the real one, as it is in PbTe and Bi₂Te₃.", "With spin–orbit coupling a gap in r²SCAN+rVV10 is usually too narrow, so it needn't be nearer the real one than the gap without."], "structure": {"cell": {"a": 6.789, "c": 11.605}, "sites": [["Li", "2b", 0, 0, 0], ["Ca", "2c", "1/3", "2/3", 0.25], ["Bi", "2d", "2/3", "1/3", 0.25], ["Cl", "12i", 0, 0.3301, 0.6211]], "relaxed_in": "r²SCAN+rVV10", "starting_structure": "a calculated one from the Alexandria database"}, "values": {"sites": {"Li": {"Vzz_1e21_V_per_m2": 0.0}, "Ca": {"Vzz_1e21_V_per_m2": 0.51, "asymmetry": 0.0, "isotope": "43Ca", "quadrupole_coupling_size_MHz": 0.507, "highest_NQR_line_MHz": 0.109}, "Bi": {"Vzz_1e21_V_per_m2": 3.98, "asymmetry": 0.0, "Vzz_axis": "along c", "isotope": "209Bi", "quadrupole_coupling_size_MHz": 40.6, "highest_NQR_line_MHz": 6.77}, "Cl": {"Vzz_1e21_V_per_m2": 9.19, "asymmetry": 0.78, "isotope": "35Cl", "quadrupole_coupling_size_MHz": 18.1, "highest_NQR_line_MHz": 9.96}}}, "ground_state": {"method": "r²SCAN+rVV10", "program": "dft", "energy_above_hull_meV_per_atom": 32, "magnetic_order": "none"}, "notes_on_the_results": {"notes": ["By Löwdin's projections, Bi's p orbital along the axis of Vzz holds 0.59 electrons, and the two across it 0.61 each on average. These counts move charge from anions to cations, so they compare only between sites with like neighbours, and to about 0.03 electron. In our tests an imbalance of under 0.2 electron followed the gradient poorly.", "At Li, Vzz is under 0.005 in size, and is counted as zero."]}, "run_times": {"this_property": ["r²SCAN+rVV10 single point with electric field gradients (18 atoms, 144 k-points, 800 eV cutoff): 32 s on 16 vCPUs (Intel Xeon).", "r²SCAN+rVV10 single point (18 atoms, 144 k-points): 21 s on 16 vCPUs (Intel Xeon).", "Together these used 14 vCPU-minutes."]}}